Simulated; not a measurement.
{"material": "amorphous HfO₂ on monolayer MoSe₂", "family": "amorphous insulators on monolayer channels", "design": {"channel": "MoSe2", "host": "Hf", "guest": null, "share": 0.3, "nitrogen": 0}, "what": "one periodic stack of amorphous HfO₂ and monolayer MoSe₂, with two interfaces", "formula": "Hf39Mo12H8O82Se24", "method": "A stack is periodic, with one perfect trigonal prismatic sheet of 12 formula units between the two faces of a film of the insulator. The film was melted and quenched alone by the learned potential PET-MAD, with every mass set to 25 u, and four hydrogens on each face, which extra anions balance (two H₂O in an oxide). Restraints kept it within 21 Å, the anions apart, and each hydrogen on an anion near its face. That potential, with D3's dispersion, laid the sheet on the film and set the stack's height. Then r²SCAN+rVV10 relaxed its atoms for up to about eight steps at Γ, and r²SCAN at one other k-point lined up the sheet and the film's middle by the potentials at their atoms. The insulator's edges are medians over 6 cells of the glass alone, which PET-MAD quenched and r²SCAN relaxed. They are from PBE0 with 1/ε∞ of exact exchange, in one snapshot of PET-MAD's zero-point and 300 K vibrations. The sheet is cut from the 2H crystal, as r²SCAN+rVV10 relaxes that. Its edges are the free sheet's in HSE06, each moved as spin–orbit coupling moves r²SCAN's. The code is our DFT code, but for the crystal, the spin–orbit shifts and the glass's ε∞, which are VASP's.", "check_against_measurements": {"summary": "This method failed its check, against 20 barriers for holes by photoemission on MoS₂ and WS₂ of one or more layers. A change of insulator was 1.31 eV off (root mean square), where 0.5 was allowed and predicting no change gives 1.28. The values were 1.0 eV off, and the worst, one each of TiO₂ and ZnO, 2.5 eV. Three changes of channel on silica were 0.95 eV off, against 0.57. Six conduction edges by internal photoemission were from 0.4 eV too low to 1.4 eV too high. These figures are from before hydrogen was tethered to the anions in the melt. The channel's gap, which the barrier for electrons subtracts, is unchecked, as are the density, the permittivity and the bonds.", "properties": {}}, "caveats": ["The barriers rest on the dipoles of the film's faces, which the potential and the assumed amount of hydrogen set, and the standard errors leave that out. The potential feels no long-range field, and nothing keeps a film unpolarised. So a stack's barriers are for the film's middle, between faces whose own can differ by 2 eV. An insulator that is grown on a sheet may meet it quite differently, and its screening of the sheet's gap isn't included.", "A stack has a gap if r²SCAN gives it over 0.3 eV at its one k-point. The others are averaged in, and the mean is unsound if they are the majority.", "By our own rule, a cell is partly crystallised if its cations' strongest Bragg peak is over half a perfect crystal's. Glassy ones have 0.15 to 0.4 of it, and some lie between.", "The hybrid's gaps of these glasses can miss those of real films by about 2 eV either way. Silica's is 9.9 eV against a measured 8.9 (Afanas'ev and Stesmans, 2000).", "The quick quench leaves defects in some films, such as molecules of water, or silicon with under four anions."], "this_stack": {"electron_barrier_ev": 1.954, "hole_barrier_ev": 2.479, "r2scan_gap_at_one_k_point_ev": 1.995}, "mean_of_all_stacks": {"electron_barrier_ev": 1.911, "hole_barrier_ev": 2.522, "percent_with_a_gap": 100.0}, "partly_crystallised": false, "strongest_bragg_peak_of_the_cations": 0.448, "closest_pair_across_without_hydrogen": {"atoms": "Se–O", "angstrom": 2.97}, "hydrogens_on_no_anion": 0, "quench_ps": 13.8, "structure_from_learned_potential": {"lattice_angstrom": [[11.46, 0.0, 0.0], [-5.73, 9.924, 0.0], [0.0, 0.0, 23.834]], "sites_fractional": [["Mo", 0.1558, 0.6421, 0.0614], ["Se", 0.8244, 0.3094, 0.9905], ["Se", 0.8237, 0.31, 0.1292], ["Mo", 0.3238, 0.9756, 0.06], ["Se", 0.9913, 0.6434, 0.9909], ["Se", 0.9883, 0.6428, 0.1299], ["Mo", 0.1576, 0.1423, 0.059], ["Se", 0.824, 0.8105, 0.9905], ["Se", 0.8233, 0.8093, 0.1293], ["Mo", 0.3238, 0.4779, 0.0591], ["Se", 0.9907, 0.1424, 0.9912], ["Se", 0.992, 0.1432, 0.1294], ["Mo", 0.49, 0.8087, 0.0617], ["Se", 0.1556, 0.4767, 0.9907], ["Se", 0.1574, 0.4756, 0.1298], ["Mo", 0.4908, 0.3096, 0.058], ["Se", 0.1577, 0.9747, 0.9896], ["Se", 0.1579, 0.9774, 0.1293], ["Mo", 0.6569, 0.6432, 0.0597], ["Se", 0.3232, 0.3106, 0.9889], ["Se", 0.3248, 0.3109, 0.1265], ["Mo", 0.8239, 0.9762, 0.0604], ["Se", 0.4908, 0.6449, 0.9903], ["Se", 0.4904, 0.6412, 0.13], ["Mo", 0.6573, 0.1424, 0.0598], ["Se", 0.3228, 0.8057, 0.9934], ["Se", 0.3231, 0.8103, 0.1307], ["Mo", 0.8238, 0.4768, 0.0597], ["Se", 0.4907, 0.1409, 0.9895], ["Se", 0.4914, 0.1444, 0.1281], ["Mo", 0.9907, 0.8099, 0.06], ["Se", 0.6583, 0.4781, 0.9894], ["Se", 0.655, 0.4746, 0.1283], ["Mo", 0.9909, 0.3095, 0.0602], ["Se", 0.6549, 0.9734, 0.9919], ["Se", 0.658, 0.9777, 0.1302], ["Hf", 0.708, 0.4075, 0.7022], ["O", 0.7594, 0.9722, 0.4686], ["O", 0.3449, 0.8784, 0.8744], ["Hf", 0.2116, 0.438, 0.8198], ["Hf", 0.4089, 0.7728, 0.818], ["O", 0.6874, 0.3585, 0.339], ["Hf", 0.2199, 0.5689, 0.6922], ["Hf", 0.9412, 0.3877, 0.5821], ["O", 0.3935, 0.229, 0.2398], ["O", 0.7705, 0.7345, 0.4922], ["Hf", 0.5993, 0.1195, 0.6124], ["O", 0.124, 0.4157, 0.5358], ["Hf", 0.0964, 0.7397, 0.5999], ["O", 0.7842, 0.8611, 0.3548], ["O", 0.2951, 0.0831, 0.4738], ["O", 0.6353, 0.4417, 0.5014], ["Hf", 0.1161, 0.4197, 0.4457], ["O", 0.5245, 0.391, 0.7341], ["O", 0.3494, 0.5944, 0.7574], ["O", 0.5275, 0.5943, 0.5437], ["O", 0.4214, 0.0519, 0.2981], ["O", 0.4974, 0.4299, 0.319], ["O", 0.8133, 0.0704, 0.883], ["O", 0.5647, 0.2538, 0.6508], ["O", 0.156, 0.1848, 0.5141], ["O", 0.7363, 0.2858, 0.7542], ["O", 0.2329, 0.3494, 0.2572], ["O", 0.192, 0.8715, 0.5384], ["O", 0.4992, 0.8684, 0.7365], ["O", 0.4914, 0.8536, 0.3586], ["O", 0.4698, 0.1436, 0.3997], ["O", 0.2651, 0.7975, 0.7754], ["O", 0.2993, 0.2052, 0.6839], ["O", 0.9636, 0.5574, 0.5542], ["O", 0.418, 0.3388, 0.4418], ["Hf", 0.6518, 0.8102, 0.526], ["Hf", 0.3852, 0.9487, 0.3685], ["O", 0.8758, 0.9053, 0.8188], ["O", 0.1255, 0.1501, 0.7688], ["O", 0.7025, 0.8203, 0.6105], ["O", 0.3337, 0.5227, 0.4712], ["O", 0.0225, 0.7716, 0.8325], ["O", 0.1601, 0.3044, 0.398], ["O", 0.1769, 0.6181, 0.4482], ["Hf", 0.8334, 0.5912, 0.5071], ["O", 0.231, 0.6835, 0.5713], ["O", 0.1986, 0.936, 0.6411], ["Hf", 0.8781, 0.7529, 0.7828], ["Hf", 0.2409, 0.0669, 0.5552], ["O", 0.2064, 0.7898, 0.3646], ["O", 0.8446, 0.133, 0.7681], ["Hf", 0.1923, 0.1546, 0.4305], ["O", 0.4555, 0.7561, 0.5339], ["O", 0.3597, 0.3914, 0.8071], ["O", 0.3994, 0.8835, 0.4532], ["O", 0.2773, 0.6061, 0.8605], ["O", 0.7321, 0.6162, 0.2518], ["Hf", 0.3312, 0.2109, 0.7718], ["Hf", 0.8746, 0.8015, 0.4116], ["O", 0.7531, 0.1251, 0.3702], ["Hf", 0.3754, 0.8748, 0.5361], ["O", 0.666, 0.2094, 0.4617], ["Hf", 0.3271, 0.5625, 0.559], ["Hf", 0.5333, 0.5323, 0.4644], ["Hf", 0.6291, 0.0814, 0.7585], ["O", 0.193, 0.9725, 0.7467], ["O", 0.3903, 0.6522, 0.6443], ["O", 0.6313, 0.9886, 0.5572], ["Hf", 0.5592, 0.8266, 0.6631], ["O", 0.5636, 0.7393, 0.4411], ["Hf", 0.0933, 0.0417, 0.6896], ["O", 0.1628, 0.7022, 0.6772], ["O", 0.852, 0.4861, 0.4426], ["O", 0.4539, 0.0777, 0.549], ["Hf", 0.708, 0.5448, 0.3281], ["O", 0.619, 0.7032, 0.708], ["Hf", 0.5018, 0.2338, 0.4814], ["Hf", 0.5337, 0.5644, 0.7716], ["O", 0.089, 0.4153, 0.6417], ["Hf", 0.9554, 0.102, 0.8232], ["Hf", 0.4486, 0.3507, 0.6341], ["O", 0.4062, 0.2563, 0.5619], ["O", 0.3033, 0.3986, 0.6082], ["O", 0.9072, 0.7221, 0.5921], ["O", 0.3038, 0.1057, 0.8412], ["O", 0.9859, 0.7339, 0.4585], ["O", 0.9154, 0.1944, 0.5683], ["O", 0.9231, 0.2858, 0.4615], ["O", 0.5514, 0.7137, 0.8307], ["Hf", 0.2112, 0.9089, 0.826], ["Hf", 0.7703, 0.1387, 0.5054], ["O", 0.3275, 0.5621, 0.3595], ["Hf", 0.1055, 0.2442, 0.5881], ["O", 0.2832, 0.1969, 0.35], ["O", 0.0287, 0.9855, 0.4167], ["O", 0.8561, 0.3753, 0.6597], ["Hf", 0.3048, 0.3886, 0.3339], ["Hf", 0.8043, 0.3126, 0.3958], ["O", 0.0926, 0.0634, 0.6039], ["O", 0.689, 0.0694, 0.6764], ["O", 0.9204, 0.8629, 0.7037], ["Hf", 0.9302, 0.2728, 0.7069], ["O", 0.0028, 0.4473, 0.3754], ["O", 0.0151, 0.1734, 0.6722], ["Hf", 0.4693, 0.2311, 0.3274], ["O", 0.6423, 0.5083, 0.637], ["O", 0.5871, 0.9773, 0.8332], ["O", 0.0811, 0.279, 0.8608], ["O", 0.9061, 0.6822, 0.3528], ["O", 0.0853, 0.4197, 0.752], ["Hf", 0.6835, 0.9341, 0.3875], ["O", 0.8301, 0.6077, 0.7139], ["O", 0.455, 0.0819, 0.7451], ["O", 0.7422, 0.2665, 0.5632], ["Hf", 0.0369, 0.6391, 0.3986], ["Hf", 0.3133, 0.9112, 0.7026], ["O", 0.4376, 0.9192, 0.6341], ["Hf", 0.3756, 0.6971, 0.42], ["Hf", 0.7767, 0.7073, 0.6514], ["O", 0.6734, 0.6015, 0.4015], ["O", 0.7015, 0.6087, 0.809], ["H", 0.3422, 0.1348, 0.2297], ["H", 0.8024, 0.7012, 0.2382], ["H", 0.3356, 0.2687, 0.235], ["H", 0.2118, 0.4009, 0.2316], ["H", 0.8308, 0.1495, 0.9039], ["H", 0.418, 0.9571, 0.8917], ["H", 0.6701, 0.006, 0.8578], ["H", 0.6443, 0.7696, 0.8421]]}, "structure_after_r2scan": {"lattice_angstrom": [[11.46, 0.0, 0.0], [-5.73, 9.924, 0.0], [0.0, 0.0, 23.834]], "sites_fractional": [["Mo", 0.1388, 0.5875, 0.0559], ["Se", 0.8069, 0.2566, 0.9865], ["Se", 0.8076, 0.2555, 0.1243], ["Mo", 0.307, 0.921, 0.0546], ["Se", 0.9741, 0.5879, 0.9848], ["Se", 0.9721, 0.5897, 0.1249], ["Mo", 0.1403, 0.0875, 0.0532], ["Se", 0.8065, 0.7549, 0.984], ["Se", 0.8076, 0.756, 0.1228], ["Mo", 0.3068, 0.4225, 0.0542], ["Se", 0.9748, 0.0884, 0.9841], ["Se", 0.9744, 0.0874, 0.1237], ["Mo", 0.4734, 0.7539, 0.0558], ["Se", 0.14, 0.4232, 0.9851], ["Se", 0.1401, 0.4206, 0.1247], ["Mo", 0.4742, 0.2562, 0.054], ["Se", 0.1418, 0.9209, 0.9833], ["Se", 0.1402, 0.9219, 0.1236], ["Mo", 0.6397, 0.5878, 0.0542], ["Se", 0.3075, 0.2566, 0.9838], ["Se", 0.3051, 0.2542, 0.1223], ["Mo", 0.8071, 0.9224, 0.0537], ["Se", 0.4733, 0.589, 0.9846], ["Se", 0.4737, 0.5869, 0.1249], ["Mo", 0.6401, 0.0875, 0.0551], ["Se", 0.3056, 0.7513, 0.9868], ["Se", 0.3067, 0.7552, 0.1254], ["Mo", 0.8064, 0.4233, 0.055], ["Se", 0.4748, 0.0888, 0.9854], ["Se", 0.4732, 0.089, 0.1242], ["Mo", 0.9743, 0.7553, 0.0537], ["Se", 0.6407, 0.4225, 0.9843], ["Se", 0.6393, 0.422, 0.1247], ["Mo", 0.9746, 0.2546, 0.0545], ["Se", 0.6376, 0.9197, 0.9852], ["Se", 0.6415, 0.9217, 0.1248], ["Hf", 0.7133, 0.4225, 0.7029], ["O", 0.762, 0.9839, 0.4692], ["O", 0.3464, 0.8903, 0.8775], ["Hf", 0.2131, 0.4505, 0.8193], ["Hf", 0.4105, 0.7881, 0.8198], ["O", 0.6962, 0.3774, 0.3423], ["Hf", 0.2279, 0.5816, 0.6907], ["Hf", 0.9446, 0.4006, 0.5815], ["O", 0.4186, 0.2596, 0.2412], ["O", 0.7778, 0.7526, 0.4965], ["Hf", 0.6018, 0.1344, 0.6139], ["O", 0.1283, 0.4296, 0.5367], ["Hf", 0.1027, 0.7545, 0.6028], ["O", 0.7877, 0.8703, 0.3563], ["O", 0.2991, 0.0969, 0.4752], ["O", 0.6403, 0.4553, 0.5045], ["Hf", 0.1234, 0.4364, 0.446], ["O", 0.528, 0.4066, 0.7341], ["O", 0.3542, 0.6078, 0.7565], ["O", 0.5311, 0.6107, 0.5452], ["O", 0.4316, 0.0719, 0.3011], ["O", 0.5055, 0.4523, 0.3255], ["O", 0.8122, 0.0889, 0.8824], ["O", 0.5688, 0.2692, 0.6514], ["O", 0.1604, 0.1988, 0.5154], ["O", 0.741, 0.2997, 0.7542], ["O", 0.2531, 0.3742, 0.2584], ["O", 0.2001, 0.8873, 0.5423], ["O", 0.4983, 0.8824, 0.7378], ["O", 0.4954, 0.8681, 0.3627], ["O", 0.4757, 0.1612, 0.4023], ["O", 0.2678, 0.8157, 0.7784], ["O", 0.3033, 0.2195, 0.6858], ["O", 0.9686, 0.5731, 0.5574], ["O", 0.4221, 0.3518, 0.4445], ["Hf", 0.6525, 0.822, 0.5267], ["Hf", 0.3905, 0.9652, 0.3711], ["O", 0.8694, 0.9175, 0.8195], ["O", 0.127, 0.1626, 0.7704], ["O", 0.7047, 0.8332, 0.6112], ["O", 0.3371, 0.5308, 0.4732], ["O", 0.0236, 0.7907, 0.8343], ["O", 0.162, 0.3165, 0.399], ["O", 0.1834, 0.6354, 0.4525], ["Hf", 0.8391, 0.6077, 0.5101], ["O", 0.2374, 0.6971, 0.574], ["O", 0.1984, 0.9477, 0.645], ["Hf", 0.8783, 0.7677, 0.7846], ["Hf", 0.2447, 0.0831, 0.556], ["O", 0.2095, 0.8112, 0.3677], ["O", 0.8491, 0.1481, 0.7677], ["Hf", 0.1984, 0.1701, 0.4314], ["O", 0.4499, 0.7634, 0.5231], ["O", 0.3627, 0.4056, 0.808], ["O", 0.403, 0.9049, 0.4551], ["O", 0.2789, 0.6181, 0.8598], ["O", 0.7429, 0.6218, 0.2532], ["Hf", 0.335, 0.2245, 0.7737], ["Hf", 0.8804, 0.8161, 0.4148], ["O", 0.7621, 0.1411, 0.3737], ["Hf", 0.3824, 0.8905, 0.5388], ["O", 0.6715, 0.2248, 0.4635], ["Hf", 0.3296, 0.5764, 0.5591], ["Hf", 0.539, 0.5444, 0.4663], ["Hf", 0.6336, 0.0954, 0.7594], ["O", 0.2005, 0.9916, 0.7497], ["O", 0.4006, 0.6723, 0.6432], ["O", 0.6264, 0.9956, 0.5566], ["Hf", 0.5673, 0.8438, 0.6658], ["O", 0.5737, 0.7497, 0.4404], ["Hf", 0.0978, 0.0559, 0.6913], ["O", 0.1725, 0.7166, 0.6796], ["O", 0.8613, 0.5012, 0.447], ["O", 0.4603, 0.0954, 0.5502], ["Hf", 0.7167, 0.5627, 0.3306], ["O", 0.626, 0.7213, 0.7106], ["Hf", 0.5075, 0.2479, 0.4841], ["Hf", 0.536, 0.5786, 0.7733], ["O", 0.0893, 0.4293, 0.6416], ["Hf", 0.9561, 0.1155, 0.8239], ["Hf", 0.4524, 0.3663, 0.6367], ["O", 0.4076, 0.2711, 0.5646], ["O", 0.3057, 0.4148, 0.6111], ["O", 0.9137, 0.7383, 0.5946], ["O", 0.3106, 0.1219, 0.8432], ["O", 0.9917, 0.7501, 0.4621], ["O", 0.918, 0.2051, 0.5687], ["O", 0.9288, 0.3021, 0.4643], ["O", 0.5537, 0.729, 0.8314], ["Hf", 0.2137, 0.9244, 0.8292], ["Hf", 0.7745, 0.1508, 0.5058], ["O", 0.3251, 0.5754, 0.3664], ["Hf", 0.108, 0.2574, 0.5894], ["O", 0.2917, 0.2162, 0.3516], ["O", 0.0338, 0.0011, 0.4187], ["O", 0.8582, 0.39, 0.6596], ["Hf", 0.3117, 0.4081, 0.3367], ["Hf", 0.8116, 0.3298, 0.3985], ["O", 0.0967, 0.078, 0.6054], ["O", 0.6888, 0.0773, 0.677], ["O", 0.9244, 0.8783, 0.7054], ["Hf", 0.9354, 0.2901, 0.7073], ["O", 0.0099, 0.465, 0.3779], ["O", 0.0214, 0.1902, 0.6736], ["Hf", 0.4779, 0.2503, 0.3304], ["O", 0.6472, 0.5246, 0.6381], ["O", 0.5881, 0.9915, 0.8341], ["O", 0.0813, 0.2937, 0.8603], ["O", 0.914, 0.6982, 0.3564], ["O", 0.0907, 0.4357, 0.7513], ["Hf", 0.6898, 0.9474, 0.3881], ["O", 0.8343, 0.6227, 0.7155], ["O", 0.4613, 0.099, 0.7457], ["O", 0.7455, 0.2758, 0.5643], ["Hf", 0.045, 0.657, 0.4023], ["Hf", 0.3176, 0.9267, 0.7052], ["O", 0.4397, 0.9347, 0.6347], ["Hf", 0.3849, 0.7163, 0.4268], ["Hf", 0.7815, 0.723, 0.6529], ["O", 0.687, 0.6134, 0.407], ["O", 0.7031, 0.6212, 0.8104], ["H", 0.3738, 0.1685, 0.2269], ["H", 0.7745, 0.6977, 0.2285], ["H", 0.3597, 0.2974, 0.2341], ["H", 0.2105, 0.4051, 0.2323], ["H", 0.8301, 0.1711, 0.9009], ["H", 0.4194, 0.9701, 0.8947], ["H", 0.6721, 0.0223, 0.8591], ["H", 0.647, 0.788, 0.8421]]}, "definitions": "The barrier for holes is the channel's valence edge less the insulator's, and that for electrons is the insulator's conduction edge less the channel's. By our own rule, the glass's valence edge passes over one filled level for every 20 anions, which in oxides usually puts it 0.2 to 0.7 eV under the highest, and with nitrogen can put it further. Its conduction edge passes over up to as many empty levels that are spread over fewer than ten atoms.", "run_times": ["r²SCAN and HSE06 on the channel in our DFT code, 2 runs (3 to 12 atoms): 10 to 58 s each on 16 vCPUs (AMD EPYC).", "melt, quench and vibrations of the glass with PET-MAD, 6 runs (99 atoms): 858 to 1,550 s each on 4 vCPUs (AMD EPYC, Intel Xeon).", "r²SCAN relaxation of the glass in our DFT code, 6 runs (99 atoms): 121 to 575 s each on 16 vCPUs (AMD EPYC, Intel Xeon).", "levels of the glass in our DFT code, once with HSE06 and twice with dielectric-dependent PBE0, 6 runs (99 atoms): 457 to 883 s each on 16 vCPUs (AMD EPYC, Intel Xeon).", "melt and quench of the film with PET-MAD, 16 runs (129 atoms): 1,407 to 2,046 s each on 4 vCPUs (AMD EPYC, Intel Xeon).", "relaxation of the sheet on the film with PET-MAD and D3, 16 runs (165 atoms): 597 to 823 s each on 4 vCPUs (AMD EPYC).", "r²SCAN+rVV10 relaxation of the stack in our DFT code, 16 runs (165 atoms): 107 to 408 s each on 16 vCPUs (AMD EPYC, Intel Xeon)."]}